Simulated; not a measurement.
{"formula": "TlInF4", "space_group": "C2/c", "property": "band gap", "method": {"name": "HSE06, without phonons or spin–orbit coupling, but for the values that name the coupling", "program": "dft", "known_error": "In our tests on 31 oxides and halides of Zn, Cd, Ga, In, Ge, Sn or Sb, HSE06's gap was nearly always narrower than the measured one, by 0.55 eV on average."}, "notes": ["The change that spin–orbit coupling makes to the gap is from HSE06 made self-consistent with it.", "In our tests on five halides of Tl or Pb, HSE06's gap with the coupling was 0.4 to 1.0 eV narrower than the measured one.", "Coordinates of k are in the reciprocal axes of the conventional cell."], "caution": "The crystal's structure or ground state is in some doubt; see the notes after the results.", "structure": {"cell": {"a": 13.616, "b": 5.344, "c": 5.804, "beta": 107.44}, "sites": [["Tl", "4e", 0, 0.2282, 0.25], ["In", "4c", 0.25, 0.25, 0], ["F", "8f", 0.1054, 0.3861, 0.9438], ["F", "8f", 0.2027, 0.0627, 0.6641]], "relaxed_in": "r²SCAN", "starting_structure": "a calculated one from the Open Quantum Materials Database"}, "values": {"band_gap_eV": 4.0, "gap_type": "direct", "valence_top_at": "zone-boundary point k = (1, 0, 0)", "conduction_bottom_at": "zone-boundary point k = (1, 0, 0)", "least_direct_gap_eV": 4.0, "band_gap_with_spin_orbit_eV": 3.95, "least_direct_gap_with_spin_orbit_eV": 3.95}, "ground_state": {"method": "r²SCAN", "program": "dft", "energy_above_hull_meV_per_atom": 0, "band_gap_eV": 3.36, "band_gap_with_spin_orbit_eV": 3.31, "magnetic_order": "none"}, "notes_on_the_results": {"notes": ["The remaining notes are on the crystal's structure and ground state.", "Learned potentials relaxed some other structures of this formula and put them higher, and DFT didn't calculate them, so one may still be lower."]}, "run_times": {"this_property": ["HSE06 single point with band energies, 2 runs (12 atoms, bands at 1 k-point): 9 s (3×3×3 k-mesh) and 11 s (36 k-points) on 16 vCPUs (AMD EPYC).", "HSE06+SOC single point with band energies (12 atoms, 3×3×3 k-mesh, bands at 1 k-point): 48 s on 16 vCPUs (AMD EPYC).", "Together these used 18 vCPU-minutes."]}}